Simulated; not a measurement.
{"title": "Selective deposition: RuO₄ [ruthenium tetroxide] on a layer of the inhibitor PhNMe₂ [N,N-dimethylaniline] on bare TiN(100)", "layer": {"each_molecule_binds_by": "PhNMe₂ → C₈H₁₀N* + ½ H₂", "molecules_in_the_full_cell": 4, "molecules_per_nm2": 2.2, "note": "The layer is taken as given here, whether or not it would form and last at a process's temperature."}, "notation": "A star marks what is bound to the surface, and an inhibitor's group is written as its formula in square brackets.", "series": [{"series": "Selective deposition: RuO₄ [ruthenium tetroxide] on a layer of PhNMe₂ [N,N-dimethylaniline] on each surface", "what_changes": "the surface"}, {"series": "Selective deposition: each precursor on a layer of PhNMe₂ [N,N-dimethylaniline] on bare TiN(100)", "what_changes": "the precursor"}, {"series": "Selective deposition: RuO₄ [ruthenium tetroxide] on a layer of each inhibitor on bare TiN(100)", "what_changes": "the inhibitor"}], "method": {"slab": "The slab was cut from the bulk crystal, with 4 atomic layers. The lowest 2 are held at the bulk's places. Its pattern was then repeated in a wider cell. Learned potentials proposed the layer's packing. For this record DFT relaxed all but the 80 held atoms of the slab's 236 (Ti₈₀C₃₂H₄₀N₈₄), in a periodic cell of 13.36 by 13.36 Å at 90° (1.78 nm²) that is 25 Å high. Those atoms and that height are the full layer's.", "dft": "Plane-wave PAW DFT, with a cutoff of 540 eV (around which the plane waves fade out), a 2×2 mesh of k-points shifted from Γ by 0.5 and 0.5 of a step, Gaussian smearing of 0.2 eV and a dipole correction. Each gas is one molecule in a box, at the same cutoff. Structures were converged on r²SCAN+rVV10's own forces, to 0.05 eV/Å, or at worst 0.1, unless a doubt says otherwise, by our optimiser, in which a learned potential only chooses the next point. Each energy is then a single point with a search for lower electronic states, magnetic ones included. The values in optB88-vdW and rev-vdW-DF2 are such single points on r²SCAN+rVV10's structures, and not those methods' own minima or saddles.", "search": "The structures were proposed by the potential PET-MAD (PET-MAD-S 1.6, learned from r²SCAN without spin), with D3(BJ) added. For binding, the whole precursor was dropped on the layer from up to 24 starts, and the lowest were briefly annealed with the layer. A reaction's own start counts as bound too, unless the potential's way in to it has a hump that would hinder it. A lower start behind such a hump is noted, or listed as a reaction if it binds by over 1.8 eV. Each search's energies count from the lowest, in DFT, of a few forms of the layer alone, among them any lower one that it had itself made. These reactions were searched, unless a note says otherwise: the sort that is fastest on the clean face and up to two others, at the roomiest places that the layer leaves, and the likeliest of a few sorts of attack on the inhibitor. For each, the precursor was lowered into the layer from up to 24 starts, held with its bonds half made, and annealed. The lowest structures were climbed to saddles, or scanned along those bonds. Where the top was low, the precursor was also drawn back out by stages, to look for a higher point on its way in. DFT then converged the best path's top and its products, but didn't follow the path between them. A saddle has a negative curvature in DFT along the reacting bonds, and may have soft unstable motions besides. Where none was reached, the top is a structure that springs held, without the springs' energy, which can lie above or below the true saddle. Where the way in has a top too, the values are for the one whose free energy at 500 K is estimated to be higher, and each rate takes whichever is higher by its own method and temperature. A second learned potential also annealed some of the best structures, and its structure is used where DFT found that clearly lower. A lower pose or path, or another reaction altogether, may exist.", "warnings": "The optimiser's points go through the program's interface for dynamics, which can warn of a trajectory's energy whenever the search jumps to an unrelated structure. A real change of electronic state at a given structure shows against its single point, and is then listed as a doubt.", "states": "All of these are r²SCAN+rVV10's, unless a key names another method. An atom's number is its place in the cell, and a bonded neighbour is any atom within about 1.3 times the sum of the covalent radii, which at a saddle can be a mere contact. Energies count from the surface before the step, with any arriving gas far away. Atoms' moments are Hirshfeld's. The dipole is the whole cell's, and is positive where its positive end is on top. The room above a site is the mean distance to the inhibitors' nearest heavy atom from points 1.5, 3 and 4.5 Å above it, each counted up to 6 Å. Positions are those of the precursor and the atoms that hold it, with the vacuum along +z.", "rates": "Rates are by transition-state theory, from each named method's energies on r²SCAN+rVV10's structures, with a value for each temperature. The spread is the range of the methods' logarithms. rev-vdW-DF2 and optB88-vdW are close kin, so their agreement shows little. Gases are ideal, with their translation, rigid rotation, symmetry number and spin. Vibrations from the clean face are r²SCAN+rVV10's harmonic ones for the same sort of state without the inhibitor, so they leave out any entropy that crowding takes. Estimated vibrations come from a rule of ours, which turns a gas's rigid motions into soft vibrations and is fitted to calculated ones, so their prefactors are only typical ones. On 919 calculated states, most of them outside that fit, it misses the free energy's thermal part by 12% on average (about 13-fold in a rate at 280 °C), and by far more with bulky ligands, so it's shifted to match a like calculated state where there is one. Every site is taken to cover 0.2 nm², to match the calculated one, to ignore its neighbours and to trap each molecule that strikes it while it's empty. Desorption follows from that by detailed balance. “At once” marks a constant over kT/h, about 10¹³ s⁻¹, where this theory fails and no spread is given. A reaction's rate is how fast an unreacted site is converted for good, if that were its only reaction. A product can fall back until its by-product leaves, or until a further step uses it up, which is assumed to take a second. Only the time that a site spends unreacted is counted, so a rate can exceed that step's. The rate includes the wait for a molecule, so it can't exceed the collisions, and methods that all reach that limit may still differ on the barrier. Tunnelling, other conformers and a weakly bound molecule's free gliding are left out, so the spread isn't the whole error. These are single steps on an ideal face, and not rates of growth."}, "known_errors": ["This method's transition states missed our check against measurements: r²SCAN+rVV10 put 18 of 19, mostly of small molecules on silicon and metals, lower against the gas than experiments do, and was off by 0.38 eV on average (76% of their mean size, or 3.7 decades in a rate at 250 °C), and rev-vdW-DF2 by 0.30 eV (59%). A second check judged r²SCAN+rVV10's mean errors by pass marks that we fixed beforehand. Its measurements are mostly of small molecules, and its desorptions mostly of weakly bound ones, near 200 K. The 55 free-energy barriers to desorption from metals were 22% off, mostly too high, which passes, but is no better than guessing one value for all (rev-vdW-DF2 was 30% off, mostly too low, and misses). Without Au and Ag r²SCAN+rVV10's error is 32%, which would miss. The 31 on bare oxides and graphite were 18% off, which passes (rev-vdW-DF2 was 29% off, and misses). The 20 prefactors of desorption were 1.5 decades off, mostly too high, which only just passes, but is no better than guessing one value for all. The 16 free-energy barriers to a first reaction on metals were 26% off, mostly too low, which misses (rev-vdW-DF2 was 26% off, mostly too low, and misses). The 14 free-energy barriers to a layer's decomposition on metals were 51% off, mostly too high, which misses, and is no better than guessing one value for all (rev-vdW-DF2 was 50% off, and misses). The worst was four times too high, in a perfect layer that left its fragments no free site, and 3 more layers gave no value. The 10 chances that a precursor reacts at a collision were 4.2 decades off, too high in 8, which misses, and is no better than guessing one value for all (rev-vdW-DF2 was 4.0 decades off, too high in 8, and misses). About half of those references are our estimates from the dose that saturates a face, whereas the calculation is for its best site. The 12 chances that H₂ or CH₄ reacts at a collision with a metal were 1.6 decades off, too high in 12, which passes (rev-vdW-DF2 was 1.0 decades off, too high in 10, and passes). The 43 full layers' densities were 27% off, which misses. On metals the outcome was right for 42 of 43 molecules that react on heating, and 18 of 27 that leave whole, which misses. Another 5 of its slowest cases hadn't ended. No rate was checked for a precursor of Mo, Ru or Hf, on a native oxide, or for any precursor on a layer.", "The layer is one packing in a small periodic cell, on an ideal slab, and a missing molecule repeats in every cell. A real layer has a range of gaps, and boundaries and dirt, and can spread aside to make room. A co-reactant can also change it, as by hydrolysing a silane's remaining ligands. So these numbers don't say whether a real film grows. No barrier in a layer has been checked against a measurement.", "Forty cases on layers were searched again, from another seed and with twice the effort. In r²SCAN+rVV10, 76 bound states moved by 0.06 eV on average (5% of the binding), and three were lower by 0.2 to 0.9 eV. 126 reactions' tops moved by 0.15 eV (13% of their mean distance from the gas's level): 12 were lower by 0.2 to 1.3 eV, and 14 higher by 0.2 to 1.0. So the fastest rate at 250 °C moved over a hundredfold on 17 of 75 faces. Both searches share their potentials and their rules for sites, and can miss the same path.", "Outside the rates, energies are electronic ones, extrapolated to no smearing, with no zero-point, thermal or entropy terms and no spin–orbit coupling. They hold for this slab and coverage, and the slab's size wasn't varied for this case.", "These are calculated steps on ideal slabs, and no forecast of whether or where a film grows, even where the methods agree. A rule that we built on such steps called 22 of 50 published cases of selective deposition rightly (44%), where always saying “no selectivity” gets 25."], "on_the_full_layer": {"doubts": ["Some of these results are doubtful; see the notes after them."], "the_layer_alone": {"room_above_the_roomiest_site_Å": 2.8, "work_function_eV": 2.99, "dipole_e_Å": -0.47}, "binding": {"notes_on_the_results": {"doubts": ["No sound bound state of the whole precursor was found."]}}, "reactions": [{"sort": "scission of its Ru–O bond", "equation": "RuO₄ → RuO₃* + O*", "outcome": "DFT converged a saddle. On the way in between the inhibitors, the potential found no hump that lay above both its own top of the reaction and a level 1.1 eV under the gas.", "doubts": ["Some of these results are doubtful; see the notes after them."], "values": [{"quantity": "energy of the saddle, from the layer and the gas apart", "eV": {"r²SCAN+rVV10": -5.62, "optB88-vdW": -4.79, "rev-vdW-DF2": -4.3}, "agreement": "The slab's 3 methods with dispersion agree on the sign, and span 1.32 eV, or 23% of r²SCAN+rVV10's value."}, {"quantity": "that top less the same reaction's on the clean face, each from its own reactants apart, in its own cell and at its own best site, which needn't be the same one", "eV": {"r²SCAN+rVV10": 1.36, "optB88-vdW": 1.28, "rev-vdW-DF2": 1.32}, "agreement": "The slab's 3 methods with dispersion agree on the sign, and span 0.08 eV, or 6% of r²SCAN+rVV10's value."}, {"quantity": "reaction energy with all the products on the surface, from the layer and the gas apart", "eV": {"r²SCAN+rVV10": -5.97, "optB88-vdW": -5.14, "rev-vdW-DF2": -4.65}, "agreement": "The slab's 3 methods with dispersion agree on the sign, and span 1.32 eV, or 22% of r²SCAN+rVV10's value."}], "notes": ["optB88-vdW's values are less sure, since the program warned of the reaction's top, the products on the surface and the layer alone (density in vacuum).", "rev-vdW-DF2's values are less sure, since the program warned of the reaction's top, the products on the surface and the layer alone (density in vacuum)."], "states": [{"state": "the reaction's top", "energy_eV": -5.62, "lengths_Å": {"Ru237–O238": 2.85, "Ru237–Ti123": 3.34, "O238–Ti123": 3.46}, "height_of_its_Ru_above_the_undisturbed_layer's_highest_heavy_atom_Å": -1.7, "bonded_neighbours_Å": {"Ti123": "O241 1.75, N156 2.07, N155 2.15, N159 2.15, N158 2.21, N103 2.32", "Ru237": "O240 1.70, O239 1.92, O241 1.94, C185 2.38, C186 2.47", "O238": "Ti128 1.67"}, "bader_charges_e": {"Ti123": 2.04, "Ru237": 1.59, "O238": -1.0}, "moments_muB": {"cell": 1.59, "Ti123": 0.02, "Ru237": 1.06, "O238": 0.03}, "work_function_eV": 3.45, "dipole_e_Å": -0.95}, {"state": "the products on the surface", "energy_eV": -5.97, "lengths_Å": {"Ru237–O238": 3.64, "Ru237–Ti123": 3.53, "O238–Ti123": 3.52}, "height_of_its_Ru_above_the_undisturbed_layer's_highest_heavy_atom_Å": -1.4, "bonded_neighbours_Å": {"Ti123": "O241 1.72, N156 2.13, N155 2.15, N158 2.18, N159 2.19, N103 2.46", "Ru237": "O240 1.70, O239 1.94, O241 2.07, C186 2.12, C187 2.33", "O238": "Ti128 1.65"}, "bader_charges_e": {"Ti123": 2.04, "Ru237": 1.45, "O238": -0.96}, "moments_muB": {"cell": 0.94, "Ti123": 0.04, "Ru237": 0.56, "O238": 0.0}, "work_function_eV": 3.63, "dipole_e_Å": -1.13}], "positions_Å": {"the reaction's top": "N103 12.02 9.35 10.26; Ti123 12.04 9.41 12.58; Ti128 13.37 6.70 12.75; Ti137 9.36 8.01 12.62; N155 10.00 10.05 12.29; N156 12.69 11.36 12.29; N158 11.35 7.33 12.32; N159 14.05 8.71 12.30; C185 11.06 5.77 15.71; C186 10.63 6.21 16.98; Ru237 11.13 8.15 15.53; O238 13.40 6.82 14.42; O239 9.58 8.02 14.40; O240 11.22 8.93 17.03; O241 11.94 9.43 14.33"}, "notes_on_the_results": {"doubts": ["Its saddle wasn't followed down to the reactants and the products.", "The program warned of the electronic state or energy of the reaction's top (density in vacuum).", "The program warned of the electronic state or energy of the products on the surface (density in vacuum)."]}}], "not_searched": ["No further reaction was searched, since in the learned potential the precursor reacts freely with the face itself."], "rates": {"celsius": [150, 250, 350], "gas_pressure_Pa": 10, "log10_collisions_with_a_site_per_second": [4.3, 4.3, 4.2], "reactions": [{"equation": "RuO₄ → RuO₃* + O*", "vibrations": "from the clean face", "log10_reverse_rate_constant_per_second": {"r²SCAN+rVV10": [8.3, 9.0, 9.5], "rev-vdW-DF2": [8.2, 9.0, 9.5], "optB88-vdW": [8.3, 9.0, 9.5], "spread": [0.1, 0.0, 0.0]}, "log10_chance_that_a_colliding_molecule_reacts_before_it_leaves": {"r²SCAN+rVV10": [0.0, 0.0, 0.0], "rev-vdW-DF2": [0.0, 0.0, 0.0], "optB88-vdW": [0.0, 0.0, 0.0], "spread": [0.0, 0.0, 0.0]}, "log10_rate_per_site_per_second": {"r²SCAN+rVV10": [4.3, 4.3, 4.2], "rev-vdW-DF2": [4.3, 4.3, 4.2], "optB88-vdW": [4.3, 4.3, 4.2], "spread": [0.0, 0.0, 0.0]}}]}, "notes_on_the_results": {"doubts": ["The program warned of the electronic state or energy of the layer alone (density in vacuum)."]}}, "on_the_layer_with_one_molecule_missing": {"doubts": ["Some of these results are doubtful; see the notes after them."], "the_layer_alone": {"room_above_the_roomiest_site_Å": 4.4, "work_function_eV": 2.96, "dipole_e_Å": -0.42}, "binding": {"notes_on_the_results": {"doubts": ["No sound bound state of the whole precursor was found, but a pose reacted as DFT relaxed it."]}}, "reactions": [{"sort": "scission of its Ru–O bond", "equation": "RuO₄ → RuO₃* + O*", "outcome": "DFT relaxed its product. The proposed top lay beyond that, and DFT found no saddle or crest near it.", "doubts": ["Some of these results are doubtful; see the notes after them."], "values": [{"quantity": "reaction energy with all the products on the surface, from the layer and the gas apart", "eV": {"r²SCAN+rVV10": -9.21, "optB88-vdW": -8.2, "rev-vdW-DF2": -7.72}, "agreement": "The slab's 3 methods with dispersion agree on the sign, and span 1.49 eV, or 16% of r²SCAN+rVV10's value."}], "notes": ["optB88-vdW's values are less sure, since the program warned of the reaction's top, the products on the surface and the layer alone (density in vacuum).", "rev-vdW-DF2's values are less sure, since the program warned of the reaction's top, the products on the surface and the layer alone (density in vacuum)."], "states": [{"state": "the products on the surface", "energy_eV": -9.21, "lengths_Å": {"Ru218–O219": 2.04, "Ru218–Ti140": 2.65, "O219–Ti140": 1.74}, "height_of_its_Ru_above_the_undisturbed_layer's_highest_heavy_atom_Å": -2.9, "bonded_neighbours_Å": {"Ti140": "O219 1.74, N145 2.10, N146 2.16, N142 2.18, N158 2.21, N120 2.46", "Ru218": "N158 1.98, O220 2.04, O219 2.04, O221 2.06, O222 2.06", "O219": "Ti140 1.74, Ru218 2.04"}, "bader_charges_e": {"Ti140": 2.0, "Ru218": 1.25, "O219": -1.0}, "work_function_eV": 3.58, "dipole_e_Å": -1.07}], "positions_Å": {"the products on the surface": "N120 10.69 5.34 10.23; Ti123 12.03 9.41 12.67; Ti128 13.42 6.67 12.67; Ti137 9.30 8.02 12.65; Ti140 10.67 5.28 12.69; N142 8.65 5.99 12.30; N145 10.02 3.32 12.36; N146 12.71 4.65 12.32; N158 11.36 7.35 12.29; Ru218 11.30 7.32 14.27; O219 10.70 5.38 14.43; O220 9.36 7.94 14.41; O221 11.94 9.27 14.40; O222 13.27 6.74 14.40"}, "notes_on_the_results": {"doubts": ["No top was located before its product, and none is given. A constrained structure beyond that product stands in for one in its rates, which would be about the same without it.", "The program warned of the electronic state or energy of the products on the surface (density in vacuum).", "Bonds that the equation doesn't show have changed in the products on the surface (Ru218–O220, Ru218–O221 and Ru218–O222 parted), and its energy includes that."]}}, {"sort": "the reaction of a pose as DFT relaxed it", "equation": "RuO₄ → its products* (Ru–O parted)", "outcome": "A pose that the learned potential had reached from the gas, with springs keeping the precursor whole, reacted as DFT relaxed it. No barrier before that pose was searched for.", "doubts": ["Some of these results are doubtful; see the notes after them."], "values": [{"quantity": "reaction energy with all the products on the surface, from the layer and the gas apart", "eV": {"r²SCAN+rVV10": -9.21, "optB88-vdW": -8.21, "rev-vdW-DF2": -7.72}, "agreement": "The slab's 3 methods with dispersion agree on the sign, and span 1.49 eV, or 16% of r²SCAN+rVV10's value."}], "notes": ["optB88-vdW's values are less sure, since the program warned of the products on the surface and the layer alone (density in vacuum).", "rev-vdW-DF2's values are less sure, since the program warned of the products on the surface and the layer alone (density in vacuum)."], "states": [{"state": "the products on the surface", "energy_eV": -9.21, "height_of_its_Ru_above_the_undisturbed_layer's_highest_heavy_atom_Å": -2.9, "bonded_neighbours_Å": {"Ru218": "N158 1.98, O222 2.04, O219 2.04, O220 2.06, O221 2.06"}, "bader_charges_e": {"Ru218": 1.24}, "work_function_eV": 3.58, "dipole_e_Å": -1.07}], "notes_on_the_results": {"doubts": ["The program warned of the electronic state or energy of the products on the surface (density in vacuum)."]}}], "not_searched": ["No further reaction was searched, since in the learned potential the precursor reacts freely with the face itself."], "rates": {"celsius": [150, 250, 350], "gas_pressure_Pa": 10, "log10_collisions_with_a_site_per_second": [4.3, 4.3, 4.2], "reactions": [{"equation": "RuO₄ → RuO₃* + O*", "note": "A constrained structure stands in for its transition state, so its rate is rough.", "vibrations": "from the clean face", "log10_chance_that_a_colliding_molecule_reacts_before_it_leaves": {"r²SCAN+rVV10": [0.0, 0.0, 0.0], "rev-vdW-DF2": [0.0, 0.0, 0.0], "optB88-vdW": [0.0, 0.0, 0.0], "spread": [0.0, 0.0, 0.0]}, "log10_rate_per_site_per_second_if_it_were_the_only_reaction": {"r²SCAN+rVV10": [4.3, 4.3, 4.2], "rev-vdW-DF2": [4.3, 4.3, 4.2], "optB88-vdW": [4.3, 4.3, 4.2], "spread": [0.0, 0.0, 0.0]}}, {"equation": "RuO₄ → its products* (Ru–O parted)", "note": "No barrier was found on the path to its product, so its rate is an upper limit.", "vibrations": "estimated", "log10_rate_per_site_per_second_if_it_were_the_only_reaction": {"r²SCAN+rVV10": [4.3, 4.3, 4.2], "rev-vdW-DF2": [4.3, 4.3, 4.2], "optB88-vdW": [4.3, 4.3, 4.2], "spread": [0.0, 0.0, 0.0]}}]}, "notes_on_the_results": {"doubts": ["The program warned of the electronic state or energy of the layer alone (density in vacuum)."]}}, "run_times": ["annealing of the layer with the learned potential PET-MAD and D3(BJ), 2 runs (217 to 236 atoms): 535 to 556 s each on 16 vCPUs (AMD EPYC).", "search for the precursor's poses on the layer with the learned potential PET-MAD and D3(BJ), 2 runs (222 to 241 atoms): 1,143 to 1,440 s each on 16 vCPUs (AMD EPYC).", "search for the precursor's reaction in the layer with the learned potential PET-MAD and D3(BJ), 2 runs (222 to 241 atoms): 3,443 to 3,632 s each on 16 vCPUs (AMD EPYC).", "r²SCAN+rVV10 relaxation of a molecule in the DFT code, with the learned potential PET-MAD choosing the steps (5 atoms): 27 s on 8 vCPUs (AMD EPYC).", "r²SCAN+rVV10 single point of a molecule in the DFT code, with a search for lower electronic states (5 atoms): 35 s on 8 vCPUs (AMD EPYC).", "r²SCAN+rVV10 relaxation, with the learned potential PET-MAD choosing the steps, 9 runs (217 to 241 atoms): 99 to 1,129 s each on 16 vCPUs (AMD EPYC, Intel Xeon).", "anneals by molecular dynamics, and relaxations with a learned potential, and not DFT, 3 runs (222 to 241 atoms): 162 to 196 s each on one shared H100.", "r²SCAN+rVV10 single point, with a search for lower electronic states, 8 runs (217 to 241 atoms): 1,271 to 17,839 s each on 16 vCPUs (AMD EPYC, Intel Xeon).", "r²SCAN+rVV10 relaxation, with the learned potential PET-MAD choosing the steps, 2 runs (241 atoms): 2,229 to 7,339 s each on 32 vCPUs (Intel Xeon).", "r²SCAN+rVV10 single point, with a search for lower electronic states, 3 runs (241 atoms): 567 to 1,694 s each on 32 vCPUs (AMD EPYC, Intel Xeon).", "r²SCAN+rVV10 search for a saddle in the DFT code, with the learned potential PET-MAD choosing the steps, 2 runs (222 to 241 atoms): 2,839 to 4,961 s each on 16 vCPUs (Intel Xeon).", "r²SCAN+rVV10 search for a saddle in the DFT code, with the learned potential PET-MAD choosing the steps (241 atoms): 3,049 s on 32 vCPUs (Intel Xeon).", "rev-vdW-DF2 single point, with a search for lower electronic states, 5 runs (217 to 236 atoms): 403 to 1,539 s each on 16 vCPUs (AMD EPYC, Intel Xeon).", "optB88-vdW single point, with a search for lower electronic states, 5 runs (217 to 236 atoms): 494 to 2,048 s each on 16 vCPUs (AMD EPYC, Intel Xeon).", "rev-vdW-DF2 single point of a molecule in the DFT code, with a search for lower electronic states (5 atoms): 14 s on 8 vCPUs (AMD EPYC).", "optB88-vdW single point of a molecule in the DFT code, with a search for lower electronic states (5 atoms): 13 s on 8 vCPUs (AMD EPYC).", "rev-vdW-DF2 single point, with a search for lower electronic states, 2 runs (241 atoms): 606 to 779 s each on 32 vCPUs (AMD EPYC, Intel Xeon).", "optB88-vdW single point, with a search for lower electronic states, 2 runs (241 atoms): 495 to 1,068 s each on 32 vCPUs (Intel Xeon)."]}